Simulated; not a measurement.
{"formula": "MnPd", "space_group": "P4/mmm", "property": "lattice thermal conductivity", "of": {"temperature_K": 300}, "method": {"name": "the phonons' Boltzmann equation with three-phonon, four-phonon and isotope scattering but none by electrons or spins, and wave-like tunnelling between branches, on forces from r²SCAN", "program": "The DFT code, phono3py 4.13 and FourPhonon 1.3, with our own scripts for the force constants", "known_error": "In our test on six metals, against the lattice's part in published calculations that have the electrons' scattering, three came within 15% and three were about 2 to 4 times too high, and four carbides and nitrides that we checked for their high values were 4 to 9 times too high."}, "notes": ["The conductivity is a mean over directions, for the perfect lattice as it is at 0 K, whether or not that survives to this temperature.", "The force constants were fitted to the forces in 78 randomly displaced supercells, without the long-range forces of Born charges, which need a gap.", "The forces are those of its antiferromagnetic order at 0 K. Heat that the spins carry is left out, and so is their scattering of phonons.", "In r²SCAN the crystal has no gap, or one of under 0.1 eV. Heat that electrons carry, which is most of a good metal's, is left out, and so is their scattering of phonons. In our test, InAs, InSb and black phosphorus, whose calculated gaps are under 0.1 eV, came within 13% of their measured conductivities. Cu, TiC and θ-TaN came within 15% of the lattice's part in published calculations that have that scattering, but W was 4 times as high. Al was about 2 to 3.5 times as high as published even without it.", "The strongest bonds set the cubic forces' share, which says little of a loosely held atom.", "The carriers' medians are weighted by the heat that each mode carries, and that of the free path needn't be the product of the other two. These medians follow whichever modes still carry the heat, so more scattering can raise them.", "Branches are counted from the lowest at each wavevector.", "The phonons' mesh has 10,051 wavevectors, and a listed mode's share of the heat is that of all its equivalent wavevectors together. The modes nearest Γ also stand for the longer waves that the mesh misses, so their shares, and those of the lowest frequencies, depend on the mesh.", "The grains' walls are taken to scatter every phonon.", "The heat capacity and the diffusivity too are the vibrations' alone.", "The supercells' electrons are smeared by 0.2 eV, which weakens any anomaly that comes from the Fermi surface.", "Wavevectors q are in the reciprocal axes of the conventional cell.", "The remaining notes are on the crystal's structure and ground state.", "r²SCAN can give a metal moments that are too large, or that the real one lacks, and can choose the wrong order.", "r²SCAN's large moments on Mn made several metals' volumes over 5% too large in our tests."], "caution": "The crystal's structure or ground state is in some doubt; see the notes after the results.", "structure": {"cell": {"a": 2.847, "c": 3.626}, "sites": [["Mn", "1a", 0, 0, 0], ["Pd", "1d", 0.5, 0.5, 0.5]], "relaxed_in": "r²SCAN", "starting_structure": "a calculated one from the Materials Project"}, "values": {"conductivity_W_per_m_K": 13, "conductivity_by_axis_W_per_m_K": {"a": 14, "b": 14, "c": 12}, "isotopically_pure_conductivity_W_per_m_K": 14, "conductivity_in_100_nm_grains_W_per_m_K": 10, "lattice_thermal_diffusivity_mm2_per_s": 5.0, "isochoric_heat_capacity_MJ_per_m3_K": 2.67, "heat_carriers": {"median_free_path_nm": 14, "median_speed_km_per_s": 2.2, "median_lifetime_ps": 7.1, "percent_of_heat_capacity_that_carries_half_the_heat": 8.1}, "frequency_below_which_heat_is_carried_cm-1": {"50%": 107, "90%": 178}, "percent_of_heat_by_frequency_cm-1": {"0 to 20": 3, "20 to 40": 12, "40 to 60": 9, "60 to 80": 9, "80 to 100": 12, "100 to 120": 14, "120 to 140": 15, "140 to 160": 9, "160 to 180": 8, "180 to 200": 6, "over 200": 3}, "percent_of_heat_by_branch": {"1": 26, "2": 24, "3": 34, "4": 11, "5": 5, "6": 1}, "modes_that_carry_the_most_heat": [{"branch": 3, "at": "q = (0, 0, 1/19)", "equivalent_wavevectors": 2, "frequency_cm-1": 24, "speed_km_per_s": 4.8, "lifetime_ps": 350, "percent_of_heat": 3.2}, {"branch": 3, "at": "q = (1/23, 0, 0)", "equivalent_wavevectors": 4, "frequency_cm-1": 25, "speed_km_per_s": 4.9, "lifetime_ps": 100, "percent_of_heat": 2.0}, {"branch": 3, "at": "q = (1/23, 0, 1/19)", "equivalent_wavevectors": 8, "frequency_cm-1": 38, "speed_km_per_s": 5.3, "lifetime_ps": 25, "percent_of_heat": 1.0}, {"branch": 3, "at": "q = (1/23, 1/23, 0)", "equivalent_wavevectors": 4, "frequency_cm-1": 33, "speed_km_per_s": 4.6, "lifetime_ps": 60, "percent_of_heat": 0.9}, {"branch": 1, "at": "q = (1/23, 0, 0)", "equivalent_wavevectors": 4, "frequency_cm-1": 13, "speed_km_per_s": 2.5, "lifetime_ps": 140, "percent_of_heat": 0.7}, {"branch": 1, "at": "q = (1/23, 0, 1/19)", "equivalent_wavevectors": 8, "frequency_cm-1": 16, "speed_km_per_s": 2.3, "lifetime_ps": 96, "percent_of_heat": 0.7}, {"branch": 3, "at": "q = (1/23, 1/23, 1/19)", "equivalent_wavevectors": 8, "frequency_cm-1": 45, "speed_km_per_s": 5.1, "lifetime_ps": 17, "percent_of_heat": 0.6}, {"branch": 3, "at": "q = (2/23, 1/23, 1/19)", "equivalent_wavevectors": 16, "frequency_cm-1": 62, "speed_km_per_s": 4.9, "lifetime_ps": 11, "percent_of_heat": 0.6}], "heat_capacity_weighted_anharmonic_linewidth_percent_of_frequency": 0.78, "cubic_forces_at_classical_thermal_displacements_percent_of_harmonic": 16, "four_phonon_percent_of_heat_carrying_phonons_scattering": 12, "tunnelling_percent_of_conductivity": 0}, "ground_state": {"method": "r²SCAN", "program": "dft", "energy_above_hull_meV_per_atom": 0, "magnetic_order": "antiferromagnetic"}, "notes_on_the_results": {"notes": ["The conductivity would be 20% higher without four-phonon scattering, and 6% lower in the relaxation-time approximation.", "Our own correction for the longest sound waves, which phono3py's mesh samples poorly, gives 5% of the conductivity.", "A separate calculation of its harmonic spectrum, by frozen waves, found no imaginary mode at its own wavevectors.", "The remaining notes are on the crystal's structure and ground state.", "The crystal's relaxation began in space group Pm-3m with 2 atoms in the primitive cell, and didn't keep that symmetry.", "Against the structure on which the magnetic orders were first compared, the lowest one's relaxation strains the crystal by up to 15.3%."]}, "run_times": {"this_property": ["Drawing of randomly displaced supercells: 1 s on 4 vCPUs (AMD EPYC).", "r²SCAN single point, 82 runs (spin-polarised): from 29 s (16 atoms, 75 k-points) to 8.9 min (32 atoms, 100 k-points) on 16 vCPUs, summing to 2.1 h.", "phono3py and FourPhonon, phonon Boltzmann transport with three-phonon scattering and randomly sampled four-phonon processes, after a fit of force constants to given forces (2 atoms, 10,051 three-phonon q-points): 4.3 min on 16 vCPUs (AMD EPYC).", "Together these used 35 vCPU-hours."]}}